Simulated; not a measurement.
{"formula": "Ce2RuZn4", "space_group": "P4/nmm", "property": "orbital make-up of the electronic states", "method": {"name": "r²SCAN, with Löwdin's projections of the states", "program": "our DFT code", "known_error": "In our tests on 61 crystals, our DFT code and VASP agreed within 0.05 eV on a centre and 1 point on a share nine times in ten, but another choice of orbitals often changes a share by 10 to 60% of itself, and typically moves a centre by 0.1 eV, or by 0.3 for an early metal's d and 0.7 for a metal's p."}, "notes": ["Our DFT code projects the states on free atoms' orbitals, made orthogonal by Löwdin's method, and our own script averages over energy, so counts and shares are approximate.", "A shell's centre is the mean energy of the middle 80% of its filled states, over all its element's atoms, and its marks are the means around their 10% and 90% points. Its count includes its share of the bonds, so a formally empty shell has one too.", "In our tests against measurement (in arXiv:1505.05245 and arXiv:2007.11150), r²SCAN put the d states of Zn and Cd 1.6 to 3.2 eV too high.", "Energies are from the Fermi level, and states are counted down to −12 eV, or −17 for Ce 5d and Zn 3d. A shell may have gaps between its marks, so its centre is a mean and needn't be a level. Weight in a distant band can pull a mark far out, and the centre too.", "Densities of states are of both spins, and are converged to about 5%, except beside narrow peaks and in dips. Those at the Fermi level are averaged over about 0.1 eV, so beside a steep edge they take in its tail.", "The rest of the states lies in shells that aren't named, such as most elements' outer s, or in no orbital, as between the atoms. Most metals' empty p shells aren't projected on, so their neighbours' counts and shares take in part of that weight.", "The d shell of Ce is wide enough to take in part of the neighbours' states, so its weight in the filled states and at the Fermi level can be too high.", "These states are calculated without spin–orbit coupling, which would split Ce 4f.", "The remaining notes are on the crystal's structure and ground state.", "r²SCAN leaves the 4f electron of trivalent Ce at the Fermi level, which can make an insulator a metal. A partly filled 4f shell has several states in r²SCAN, and a calculation can end in one that is up to 0.1 eV per atom above the lowest.", "r²SCAN can give a metal moments that are too large, or that the real one lacks, and can choose the wrong order."], "caution": "The crystal's structure or ground state is in some doubt; see the notes after the results.", "values": {"filled_shells": {"Ce 5d": {"electrons_per_atom": 3.0, "centre_eV": -2.58, "lower_mark_eV": -6.0, "upper_mark_eV": -0.7}, "Ce 4f": {"electrons_per_atom": 1.2, "centre_eV": -0.88, "lower_mark_eV": -2.4, "upper_mark_eV": -0.2}, "Ru 4d": {"electrons_per_atom": 7.5, "centre_eV": -2.5, "lower_mark_eV": -4.2, "upper_mark_eV": -1.3}, "Zn 3d": {"electrons_per_atom": 9.9, "centre_eV": -7.64, "lower_mark_eV": -8.0, "upper_mark_eV": -7.2}}, "states_at_the_fermi_level_per_eV_per_atom": 0.7, "mean_states_per_eV_per_atom_in_ranges_from_the_fermi_level": {"−1.5 to 0 eV": 0.57, "−0.3 to 0 eV": 0.43, "0 to 0.3 eV": 1.29, "0 to 1.5 eV": 2.59}, "shares_at_the_fermi_level_percent": {"Ce 4f": 38, "Ce 5d": 35, "Ru 4d": 7, "Zn 3d": 1, "the rest": 18}, "states_at_the_fermi_level_per_eV_per_atom_of_its_element": {"Ce 5d": 0.85, "Ce 4f": 0.94, "Ru 4d": 0.37, "Zn 3d": 0.015}}, "structure": {"origin_choice": 2, "cell": {"a": 7.143, "c": 5.164}, "sites": [["Ce", "2a", 0.75, 0.25, 0], ["Ce", "2c", 0.25, 0.25, 0.2166], ["Ru", "2b", 0.75, 0.25, 0.5], ["Zn", "8j", 0.0665, 0.0665, 0.7047]], "relaxed_in": "r²SCAN", "starting_structure": "a calculated one from the Materials Project"}, "ground_state": {"method": "r²SCAN", "program": "our DFT code", "energy_above_hull_meV_per_atom": 0, "magnetic_order": "antiferromagnetic", "kind_of_order_is_decided_in_this_method": false}, "notes_on_the_results": {"notes": ["Within 1.5 eV of the Fermi level the density of states, per eV and atom and averaged over about 0.1 eV, is highest (4.38) at +0.50 eV. It stays above half of that from +0.28 to +0.83 eV. Within 1.5 eV of the Fermi level it is lowest (0.32) at −0.70 eV.", "The remaining notes are on the crystal's structure and ground state.", "The magnetic order is undecided, since the states that were compared may fill their orbitals differently."]}, "run_times": {"this_property": ["Our DFT code, r²SCAN single point with density of states (28 atoms, 5×5×5 k-mesh, 576-point k-mesh for the density of states, spin-polarised): 7.1 min on 16 vCPUs (AMD EPYC)."]}}